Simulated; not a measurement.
{"formula": "C5H11O6P", "space_group": "P-1", "property": "electric field gradients and quadrupole couplings", "method": {"name": "r²SCAN+rVV10", "program": "dft", "known_error": "In our tests on 74 crystals, 83 quadrupole couplings of various elements lay typically 10% from the measured ones, and within 25% four times in five, though small ones can be far off."}, "notes": ["The gradients are for atoms at rest. Vzz is the tensor's principal value of largest size. A coupling is the size of eQVzz/h, for the isotope's tabulated quadrupole moment Q (Stone, IAEA, INDC(NDS)-0833, 2021). A site's number counts its element's sites in the structure's order.", "Our tests had no ²H. Where water or a CH₃, NH₃ or NH₄ group turns, a measured coupling is an average, and can be far smaller.", "The remaining notes are on the crystal's structure and ground state.", "In a crystal of molecules, the gap in r²SCAN+rVV10 was typically 35 to 45% narrower than by G₀W₀ in our tests."], "caution": "Some of these results are doubtful; see the notes after them.", "values": {"sites": {"C1": {"Vzz_1e21_V_per_m2": -3.08, "asymmetry": 0.85}, "C2": {"Vzz_1e21_V_per_m2": 5.02, "asymmetry": 0.23}, "C3": {"Vzz_1e21_V_per_m2": 5.28, "asymmetry": 0.21}, "C4": {"Vzz_1e21_V_per_m2": 4.39, "asymmetry": 0.04}, "C5": {"Vzz_1e21_V_per_m2": 4.34, "asymmetry": 0.14}, "H1": {"Vzz_1e21_V_per_m2": 2.57, "asymmetry": 0.07, "isotope": "2H", "quadrupole_coupling_size_MHz": 0.177, "highest_NQR_line_MHz": 0.136}, "H2": {"Vzz_1e21_V_per_m2": 2.7, "asymmetry": 0.1, "isotope": "2H", "quadrupole_coupling_size_MHz": 0.186, "highest_NQR_line_MHz": 0.145}, "H3": {"Vzz_1e21_V_per_m2": 2.69, "asymmetry": 0.1, "isotope": "2H", "quadrupole_coupling_size_MHz": 0.186, "highest_NQR_line_MHz": 0.144}, "H4": {"Vzz_1e21_V_per_m2": 2.7, "asymmetry": 0.07, "isotope": "2H", "quadrupole_coupling_size_MHz": 0.186, "highest_NQR_line_MHz": 0.143}, "H5": {"Vzz_1e21_V_per_m2": 2.64, "asymmetry": 0.07, "isotope": "2H", "quadrupole_coupling_size_MHz": 0.182, "highest_NQR_line_MHz": 0.14}, "H6": {"Vzz_1e21_V_per_m2": 2.74, "asymmetry": 0.09, "isotope": "2H", "quadrupole_coupling_size_MHz": 0.19, "highest_NQR_line_MHz": 0.146}, "H7": {"Vzz_1e21_V_per_m2": 2.75, "asymmetry": 0.09, "isotope": "2H", "quadrupole_coupling_size_MHz": 0.19, "highest_NQR_line_MHz": 0.147}, "H8": {"Vzz_1e21_V_per_m2": 2.81, "asymmetry": 0.08, "isotope": "2H", "quadrupole_coupling_size_MHz": 0.194, "highest_NQR_line_MHz": 0.15}, "H9": {"Vzz_1e21_V_per_m2": 2.68, "asymmetry": 0.1, "isotope": "2H", "quadrupole_coupling_size_MHz": 0.186, "highest_NQR_line_MHz": 0.144}, "H10": {"Vzz_1e21_V_per_m2": 2.68, "asymmetry": 0.08, "isotope": "2H", "quadrupole_coupling_size_MHz": 0.185, "highest_NQR_line_MHz": 0.143}, "H11": {"Vzz_1e21_V_per_m2": 2.17, "asymmetry": 0.14, "isotope": "2H", "quadrupole_coupling_size_MHz": 0.15, "highest_NQR_line_MHz": 0.118}, "P": {"Vzz_1e21_V_per_m2": -4.19, "asymmetry": 0.6}, "O1": {"Vzz_1e21_V_per_m2": 15.6, "asymmetry": 0.76, "Vzz_axis": "at 21° to its shortest bond (to C)", "isotope": "17O", "quadrupole_coupling_size_MHz": 9.63, "highest_NQR_line_MHz": 2.65}, "O2": {"Vzz_1e21_V_per_m2": 18.1, "asymmetry": 0.92, "Vzz_axis": "at 32° to its shortest bond (to C)", "isotope": "17O", "quadrupole_coupling_size_MHz": 11.2, "highest_NQR_line_MHz": 3.0}, "O3": {"Vzz_1e21_V_per_m2": 18.3, "asymmetry": 0.94, "Vzz_axis": "at 32° to its shortest bond (to C)", "isotope": "17O", "quadrupole_coupling_size_MHz": 11.3, "highest_NQR_line_MHz": 3.03}, "O4": {"Vzz_1e21_V_per_m2": 15.9, "asymmetry": 0.75, "Vzz_axis": "at 21° to its shortest bond (to C)", "isotope": "17O", "quadrupole_coupling_size_MHz": 9.86, "highest_NQR_line_MHz": 2.72}, "O5": {"Vzz_1e21_V_per_m2": 8.35, "asymmetry": 0.23, "Vzz_axis": "towards a neighbouring P", "isotope": "17O", "quadrupole_coupling_size_MHz": 5.17, "highest_NQR_line_MHz": 1.54}, "O6": {"Vzz_1e21_V_per_m2": 11.2, "asymmetry": 0.73, "Vzz_axis": "at 36° to the line to its nearest atom, an H", "isotope": "17O", "quadrupole_coupling_size_MHz": 6.92, "highest_NQR_line_MHz": 1.91}}}, "structure": {"cell": {"a": 6.725, "b": 6.943, "c": 8.868, "alpha": 89.44, "beta": 77.58, "gamma": 80.36}, "sites": [["C", "2i", 0.0417, 0.3705, 0.248], ["C", "2i", 0.0508, 0.2172, 0.3725], ["C", "2i", 0.181, 0.5272, 0.7406], ["C", "2i", 0.2126, 0.6444, 0.1719], ["C", "2i", 0.3027, 0.167, 0.0641], ["H", "2i", 0.005, 0.7117, 0.5133], ["H", "2i", 0.0746, 0.7469, 0.1608], ["H", "2i", 0.1905, 0.4298, 0.8365], ["H", "2i", 0.2079, 0.1396, 0.3622], ["H", "2i", 0.2397, 0.4479, 0.63], ["H", "2i", 0.2887, 0.5776, 0.0588], ["H", "2i", 0.295, 0.0277, 0.1215], ["H", "2i", 0.3175, 0.7221, 0.2152], ["H", "2i", 0.3408, 0.1395, 0.9399], ["H", "2i", 0.4208, 0.2356, 0.0996], ["H", "2i", 0.4852, 0.8532, 0.4072], ["P", "2i", 0.3097, 0.8474, 0.6434], ["O", "2i", 0.0743, 0.9268, 0.6474], ["O", "2i", 0.1061, 0.2916, 0.0974], ["O", "2i", 0.1663, 0.4996, 0.2837], ["O", "2i", 0.3122, 0.6699, 0.7544], ["O", "2i", 0.4067, 0.0043, 0.6946], ["O", "2i", 0.4121, 0.759, 0.4792]], "relaxed_in": "r²SCAN+rVV10", "starting_structure": "a measured one from the Crystallography Open Database"}, "ground_state": {"method": "r²SCAN+rVV10", "program": "dft", "energy_above_hull_meV_per_atom": 203, "magnetic_order": "none"}, "notes_on_the_results": {"notes": ["By Löwdin's projections, O2's p orbital along the axis of Vzz holds 1.24 electrons, and the two across it 1.75 each on average; O3's p orbital along the axis of Vzz holds 1.24 electrons, and the two across it 1.75 each on average; O4's p orbital along the axis of Vzz holds 1.35 electrons, and the two across it 1.78 each on average. These counts move charge from anions to cations, so they compare only between sites with like neighbours, and to about 0.03 electron. In our tests such counts followed large changes of a gradient, but not always those of about 10%.", "Where the asymmetry is near 1, Vzz's sign and axis say little."]}, "run_times": {"this_property": ["r²SCAN+rVV10 single point with electric field gradients (46 atoms, 120 k-points): 19 s on 16 vCPUs (AMD EPYC).", "r²SCAN+rVV10 single point (46 atoms, 120 k-points): 30 s on 16 vCPUs (AMD EPYC).", "Together these used 13 vCPU-minutes."]}}